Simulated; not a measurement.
{"property": "capture of carriers at a defect's level", "host": "rock-salt MgO", "formula": "MgO", "space_group": "Fm-3m", "defect": "a vacancy of Mg", "symbol": "v_Mg", "level": "(0/-1)", "series": ["Capture at the levels of v_Mg in rock-salt MgO", "Capture at the (0/-1) level of v_Mg in rock-salt MgO, alone and with a neighbouring defect", "Capture at the (0/-1) level of defects on a site of Mg in rock-salt MgO", "Capture at the (0/-1) level of a vacancy on a cation's site, in several hosts"], "method": "Every value is calculated by DFT, and not measured, in our plane-wave PAW DFT code. Each is under its method's name: the screened hybrid HSE06; DD-r²SCAN, which is r²SCAN with a share of 1/ε∞ = 0.333 of unscreened exact exchange; the middle-range hybrid HISS; or plain r²SCAN, whose gap is too narrow. The cell has 160 sites, on r²SCAN's lattice, with one mean-value k-point and smooth cutoffs centred on 510 eV (HSE06 and HISS) and 540 eV (DD-r²SCAN and r²SCAN). Each charge's start came from a search of many sites, shapes and spins in r²SCAN and HSE06, on an earlier build. HSE06 relaxed those starts. To find two states that a downhill path joins, one charge's structure is then given the other charge and relaxed. Each method relaxed both states at those spins, and followed each along the line through the minima, with closed shells kept unpolarised. Lower electronic states were searched for at both minima's structures, and not at the other points. The points take a looser SCF tolerance than the default, which moved a test's energy by under 0.2 meV. Where the carrier leaves its orbital on the defect, the difference of the two curves is extended as a straight line. Levels have Kumagai and Oba's correction (Phys. Rev. B 89, 195205), and count from that method's own band edges. The ions beyond the cell are added, as a second vibration that a point charge displaces, to the relaxation energies, Huang–Rhys factors, light, barriers and cross-sections. Cross-sections follow Alkauskas, Yan and Van de Walle (Phys. Rev. B 90, 075202), on each method's anharmonic curves. All take HSE06's electron–phonon coupling with the bands within 26 meV of the edge, uncorrected for the cell's charge, and a point charge's Sommerfeld factor at HSE06's harmonic mean mass. That analysis is by our own code. There is no spin–orbit coupling, dispersion term, vibrational entropy or narrowing of the gap by vibrations.", "lab_check": {"result": "This kind missed most of the marks that were set before it was compared with measurements. Only its levels passed. The figures are HSE06's, mostly for Si, Ge and GaN, and no gate oxide or silicon nitride was checked.", "levels": "Passed in HSE06 and DD-r²SCAN, and missed in the other two. 55 of 57 were found, and missed by 0.13 eV on average (10% of the gap), and by up to 0.67. DD-r²SCAN's missed by 0.13, HISS's by 0.18 and r²SCAN's by 0.28. Differences within a host missed by 0.14 eV, which is 90% of their mean size, though those over 0.2 eV had the right sign in 93% of pairs. The only three in oxides (Ga₂O₃ and ZnO) were all about 0.4 eV too shallow (34 to 71% of their depth). HSE06's gaps of GaN and AlN are 8% too narrow, and the other hybrids' 5 to 16% too wide. Oxides' gaps may be further off.", "relaxation_energies": "Missed. 20 were too large by 0.17 eV on average (53% of the measured mean), as an offset and not a factor, and the other hybrids' were larger still. In GaN about 0.07 eV of that comes from how the measured ones are defined. Changes within a host were good to 28%, and those over 0.1 eV had the right sign in 96% of pairs. Ten phonon energies were 37% too low, largely as they leave out the ions beyond the cell.", "light": "Missed. All 16 energies were too low, by 0.45 eV on average (17%; DD-r²SCAN's missed by 12% and HISS's by 11%) and by up to 1.3 in ZnO, though changes over 0.2 eV within a host all had the right sign. Ten widths in GaN were within 11% on average, but their order was unreliable.", "cross_sections": "Missed badly. 30 of 44 got a value. The 16 that release under three times their relaxation energy were off by a median factor of 10, and by up to 10⁵. The other 14 were off by a median factor of about 6,000, and by up to 10¹⁰ or more, nearly all too low, as were all 7 at attractive centres.", "barriers": "Missed. The cross-sections' own had a value for only 11, which missed by 0.02 eV on average, or as much as their size. Of the 16 classical barriers on the curves, 8 were under 0.1 eV, and the rest were 0.12 to 2.3 eV. So a high barrier or a small cross-section here doesn't show that the real capture is slow."}, "known_error": "A random sample, of 69 levels of 25 defects, was repeated in HSE06 in a cell about twice as large, at one k-point. In gaps over 2 eV the levels moved by 0.3% of the gap on average, the relaxation energies by 1.5% of their mean and the barriers by 5% of theirs. In narrower gaps those were 1.3%, 7% and 27%, the last mostly in a few cases. Cross-sections typically moved under twofold, but at worst by over 10⁵ (in Ge). By the later, fuller set of those repeats, about one in nine distances between the minima, and one in seven Huang–Rhys factors, moved by 10% or more. Searching 26 crossings in all coordinates changed their barriers by about 20% of their mean, and lowered 5 by over 0.1 eV. In a small cell, VASP's HSE06 repeated 172 sums of the two relaxation energies to 0.3% of their mean in the wider gaps, and to 0.5% in the narrower. In one more it ended in another electronic state, and was 55% higher. A barrier that rests on an extended curve is rough. Searching 61 defects again, with three times the random moves, found a lower state at 7 of their 183 stable charges (4%).", "definitions": "Q is the mass-weighted distance along the straight line from the higher charge's minimum (x = 0) to the lower's (x = 1). A charge's relaxation energy is its energy at the other's structure above its own minimum. Its phonon energy is from the cell's curvature along Q about that minimum, and its Huang–Rhys factor counts the phonons in its relaxation. A barrier on the curves is the least classical energy at which the two states meet, with the carrier at its band's edge. Tunnelling or a crossing off the line can make a real activation energy far lower, and a repulsive centre's field adds to it. Marcus's is (released − λ)²/4λ, for the mean relaxation energy λ, where the two are within twofold. A capture is inverted if it releases more than the final charge's relaxation energy. Light's energies are vertical ones, between the level and that band's edge. They're given where they lie in the gap and both charges keep the carrier on the defect, and don't show that it glows. A width is at half height, for a Gaussian. It takes one vibration along the line for all those in the cell, and so is narrower than they would give wherever soft and stiff ones both take part. A cross-section is for direct capture by many phonons alone, into one final structure, and is the coefficient over √(3kT/m), with the density-of-states mass. It leaves out capture through excited or hydrogen-like states, other vibrations, Auger capture and light, so a real one can be far larger. The carrier is taken to be in its band, though many oxides trap holes by themselves. A host's atom between the sites, with an empty site beside it, has sometimes just swung aside by about 1 Å, with its bonds whole. A small v is a vacancy.", "notes_with_values_in_HSE06_unless_they_name_another_method": ["Some of these results are doubtful; see the notes after them."], "band_gap_eV": {"HSE06": 6.54, "DD-r²SCAN": 8.62, "HISS": 7.81, "r²SCAN": 5.69}, "level_above_valence_band_eV": {"HSE06": 0.76, "DD-r²SCAN": 1.9, "HISS": 1.3, "r²SCAN": 0.29}, "distance_between_the_minima_u½Å": {"HSE06": 1.5, "DD-r²SCAN": 1.7, "HISS": 1.7, "r²SCAN": 0.45}, "longest_move_of_an_atom_Å": {"HSE06": 0.14, "DD-r²SCAN": 0.16, "HISS": 0.16, "r²SCAN": 0.02}, "part_of_each_relaxation_energy_from_ions_beyond_the_cell_eV": 0.42, "states": [{"charge": 0, "net_spin_μB": 2, "structure_in_HSE06": "A 6-fold site of Mg is empty.", "relaxation_is_a_rough_one_from_an_extended_curve_in": "HSE06 and r²SCAN", "relaxation_energy_eV": {"HSE06": 1.1, "DD-r²SCAN": 1.46, "HISS": 1.39, "r²SCAN": 0.49}, "phonon_energy_meV": {"HSE06": 51, "DD-r²SCAN": 56, "HISS": 56, "r²SCAN": 52}, "Huang_Rhys_factor": {"HSE06": 18.0, "DD-r²SCAN": 23.0, "HISS": 22.0, "r²SCAN": 6.0}}, {"charge": -1, "net_spin_μB": 1, "structure_in_HSE06": "A 6-fold site of Mg is empty.", "relaxation_energy_eV": {"HSE06": 1.19, "DD-r²SCAN": 1.66, "HISS": 1.66, "r²SCAN": 0.52}, "phonon_energy_meV": {"HSE06": 63, "DD-r²SCAN": 63, "HISS": 64, "r²SCAN": 60}, "Huang_Rhys_factor": {"HSE06": 17.0, "DD-r²SCAN": 24.0, "HISS": 24.0, "r²SCAN": 6.3}}], "electron_capture": {"reaction": "v_Mg(0) + e⁻ → v_Mg(-1)", "centre": "neutral", "energy_released_eV": {"HSE06": 5.78, "DD-r²SCAN": 6.73, "HISS": 6.51, "r²SCAN": 5.4}, "barrier_rests_on_an_extended_curve_in": "HSE06, DD-r²SCAN, HISS and r²SCAN", "barrier_on_the_curves_eV": {"HSE06": "over 2.5", "DD-r²SCAN": "over 2.5", "HISS": "over 2.5", "r²SCAN": "over 2.5"}, "Marcus's_barrier_eV": {"HSE06": "over 2.5", "DD-r²SCAN": "over 2.5", "HISS": "over 2.5", "r²SCAN": "over 2.5"}, "emitted_light_eV": {"HSE06": 4.59, "DD-r²SCAN": 5.07, "HISS": 4.85, "r²SCAN": 4.89}, "its_width_at_0_K_eV": {"DD-r²SCAN": 0.78, "HISS": 0.78, "r²SCAN": 0.5}, "absorbed_light_that_frees_the_carrier_eV": {"DD-r²SCAN": 8.18}, "doubts_on_the_cross_section": "In HSE06 the capture releases over three times its relaxation energy, where one vibration gives far too little, and other routes usually take over. The coupling along the line is very weak, as it is where symmetry forbids it, so other vibrations, or a band just past the edge, may carry the capture. The coupling was taken at a minimum beyond the stretch over which the curves follow one orbital, so it may be another orbital's.", "direct_multiphonon_cross_section_at_300_K_cm²": {"HSE06": "under 1e-24", "DD-r²SCAN": "under 1e-24", "HISS": "under 1e-24", "r²SCAN": "under 1e-24"}, "in_HSE06": {"coupling_eV_per_u½Å": 0.0018, "coupling_taken_at": "v_Mg(0)", "Sommerfeld_factor_at_300_K": 1.0}}, "hole_capture": {"reaction": "v_Mg(-1) + h⁺ → v_Mg(0)", "centre": "attractive", "energy_released_eV": {"HSE06": 0.76, "DD-r²SCAN": 1.9, "HISS": 1.3, "r²SCAN": 0.29}, "barrier_rests_on_an_extended_curve_in": "HSE06, DD-r²SCAN, HISS and r²SCAN", "barrier_on_the_curves_eV": {"HSE06": 0.03, "DD-r²SCAN": 0.05, "HISS": 0.01, "r²SCAN": 0.02}, "Marcus's_barrier_eV": {"HSE06": 0.03, "DD-r²SCAN": 0.02, "HISS": 0.01, "r²SCAN": 0.02}, "emitted_light_eV": {"DD-r²SCAN": 0.44}, "absorbed_light_that_frees_the_carrier_eV": {"HSE06": 1.95, "DD-r²SCAN": 3.56, "HISS": 2.96, "r²SCAN": 0.8}, "doubts_on_the_cross_section": "The coupling was taken at a minimum beyond the stretch over which the curves follow one orbital, so it may be another orbital's. A value over 1.9e-14 cm² passes what s-wave scattering allows at 300 K, so it only shows that the capture is very fast.", "direct_multiphonon_cross_section_at_300_K_cm²": {"HSE06": 1.6e-13, "DD-r²SCAN": 1.9e-13, "HISS": 3.7e-13, "r²SCAN": 3.1e-14}, "its_range_among_the_hybrids_in_decades": 0.4, "in_HSE06": {"coupling_eV_per_u½Å": 0.066, "coupling_taken_at": "v_Mg(0)", "Sommerfeld_factor_at_300_K": 15.0, "coefficient_at_300_K_cm³_per_s": 1.3e-06, "cross_section_cm²": {"150 K": 3.3e-13, "450 K": 1.1e-13}, "its_activation_energy_near_300_K_eV": -0.03}}, "agreement_between_methods": {"the_level_lies": {"in the gap's lower half": "HSE06, DD-r²SCAN, HISS and r²SCAN"}, "the_lower_barrier_on_the_curves_is": {"the hole's": "HSE06, DD-r²SCAN, HISS and r²SCAN"}, "the_electron's_capture_is": {"inverted": "HSE06, DD-r²SCAN, HISS and r²SCAN"}, "the_hole's_capture_is": {"not inverted": "HSE06, HISS and r²SCAN", "inverted": "DD-r²SCAN"}, "range_of_λ_among_the_hybrids_as_percent_of_its_mean": 29}, "atoms_in_HSE06": {"orbital_that_takes_the_carrier": "By Löwdin's projections at x = 0.5 and one k-point, which can make like atoms differ, it has 58% on O2 (mostly p), and 5% on the half of the atoms that is furthest from the defect.", "bonds_and_near_distances_that_change_most_Å_from_0_to_-1": ["Mg5–O2 2.229 → 1.980", "O2–O1 4.195 → 4.341", "O4–O2 3.055 → 3.171", "O2–O3 3.060 → 3.174", "O9–Mg4 2.082 → 2.188", "O10–Mg3 2.083 → 2.188", "O7–Mg1 2.082 → 2.188", "Mg2–O8 2.079 → 2.183", "O2–Mg3 2.147 → 2.044"], "shortest_distances_between_a_vacancy's_neighbours_Å": ["O–O 3.05 → 3.06 (2.97 in the perfect crystal)", "O–O 3.06 → 3.06 (2.97 in the perfect crystal)", "O–O 3.06 → 3.06 (2.97 in the perfect crystal)", "O–O 3.06 → 3.06 (2.97 in the perfect crystal)", "O–O 3.05 → 3.17 (2.97 in the perfect crystal)", "O–O 3.06 → 3.17 (2.97 in the perfect crystal)"], "columns": "atom | place at x = 0, in Å from the defect's middle | move to x = 1, in Å | moments at x = 0 and 1, in μB | Bader charges likewise", "nearest_atoms": ["O1 | 0.00 0.00 2.10 | 0.00 0.00 0.01 | 0.74 0.72 | -1.06 -1.08", "O2 | 0.00 0.00 -2.10 | 0.00 0.00 -0.14 | 0.74 0.00 | -1.06 -1.72", "O3 | -2.22 0.00 0.00 | -0.01 0.00 0.02 | 0.05 0.03 | -1.68 -1.70", "O4 | 2.22 0.00 0.00 | 0.01 0.00 0.02 | 0.05 0.03 | -1.68 -1.70", "O5 | 0.00 -2.23 0.00 | 0.00 -0.01 0.02 | 0.04 0.03 | -1.68 -1.70", "O6 | 0.00 2.23 0.00 | 0.00 0.01 0.02 | 0.04 0.03 | -1.68 -1.70", "Mg1 | -2.14 0.00 -2.04 | 0.11 0.00 0.00 | 0.01 0.00 | 1.74 1.74", "Mg2 | 2.14 0.00 -2.04 | -0.11 0.00 0.00 | 0.01 0.00 | 1.74 1.74", "Mg3 | 0.00 2.15 -2.04 | 0.00 -0.11 0.00 | 0.01 0.00 | 1.74 1.74", "Mg4 | 0.00 -2.15 -2.04 | 0.00 0.11 0.00 | 0.01 0.00 | 1.74 1.74", "Mg5 | 0.00 0.00 -4.33 | 0.00 0.00 0.11 | 0.02 0.00 | 1.73 1.73", "O7 | -4.22 0.00 -2.11 | 0.01 0.00 0.00 | 0.00 0.00 | -1.74 -1.74", "O8 | 4.22 0.00 -2.11 | -0.01 0.00 0.00 | 0.00 0.00 | -1.74 -1.74", "O9 | 0.00 -4.23 -2.12 | 0.00 0.01 0.00 | 0.00 0.00 | -1.74 -1.74", "O10 | 0.00 4.23 -2.12 | 0.00 -0.01 0.00 | 0.00 0.00 | -1.74 -1.74"]}, "curves_in_HSE06": {"columns": "x | Q in u½Å | the cell's energy in eV above its own minimum, of v_Mg(0) | of v_Mg(-1). Brackets mark a point that the curve leaves out, as one charge's electrons are changing their state there or before it, and a dash one that wasn't obtained.", "points": ["-1.81 | -2.72 | 2.606 | –", "-1.34 | -2.01 | 1.405 | –", "-0.89 | -1.34 | 0.608 | –", "-0.46 | -0.69 | 0.157 | (1.179)", "0.00 | 0.00 | 0.000 | (0.772)", "0.25 | 0.38 | 0.043 | 0.510", "0.50 | 0.75 | 0.160 | 0.248", "0.75 | 1.13 | (0.316) | 0.064", "1.00 | 1.50 | (0.421) | 0.000", "1.37 | 2.06 | (0.639) | 0.154", "1.72 | 2.59 | (1.120) | 0.620", "2.07 | 3.10 | – | 1.426", "2.40 | 3.61 | – | 2.635"]}, "host_crystal": {"primitive_cell_Å": ["2.1019 -2.1019 0.0000", "-2.1019 0.0000 -2.1019", "2.1019 2.1019 0.0000"], "supercell_matrix": [[1, 4, 5], [-1, -2, 3], [3, -2, -1]], "nearest_image_Å": 12.6, "means_over_directions_in_r²SCAN": {"optical_permittivity": 3.01, "static_permittivity": 9.8, "mean_longitudinal_optical_phonon_meV": 89}, "masses_of_one_band_and_valley_in_HSE06": {"electron": {"density_of_states": 0.36, "harmonic_mean": 0.36}, "hole": {"density_of_states": 2.3, "harmonic_mean": 0.86}}}, "notes_on_the_results": {"notes_with_values_in_HSE06_unless_they_name_another_method": ["In HSE06 and HISS the carrier changes its orbital on the defect between the minima. The curves keep to one orbital, so barriers beyond that change are less sure.", "In r²SCAN v_Mg(-1) has a partly filled level, so its values are less sure."]}, "run_times": ["HSE06 relaxation and search for lower electronic states in our DFT code, 3 runs (159 atoms): 23 to 30 s each on one H100.", "HSE06 in our DFT code: both charges' relaxations, the points of both curves, and the searches for lower electronic states (159 atoms): 170 s on one H100.", "HSE06 relaxation of the perfect supercell, and band edges in the primitive cell, in our DFT code (160 atoms): 14 s on one H200.", "HSE06 electron–phonon couplings with the band edges in our DFT code (159 atoms): 151 s on one H100.", "DD-r²SCAN in our DFT code: both charges' relaxations, the points of both curves, and the searches for lower electronic states (159 atoms): 323 s on one H100.", "DD-r²SCAN relaxation of the perfect supercell, and band edges in the primitive cell, in our DFT code (160 atoms): 20 s on one H200.", "HISS in our DFT code: both charges' relaxations, the points of both curves, and the searches for lower electronic states (159 atoms): 254 s on one H100.", "HISS relaxation of the perfect supercell, and band edges in the primitive cell, in our DFT code (160 atoms): 35 s on one H200.", "r²SCAN in our DFT code: both charges' relaxations, the points of both curves, and the searches for lower electronic states (159 atoms): 999 s on 32 vCPUs (AMD EPYC 9755).", "r²SCAN relaxation of the perfect supercell, and band edges in the primitive cell, in our DFT code (160 atoms): 13 s on 32 vCPUs (AMD EPYC)."]}